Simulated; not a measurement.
{"formula": "KCaCd2F8", "space_group": "Pmmm", "property": "refractive index and optical absorption", "method": {"name": "r²SCAN by independent particles, moved to HSE06's gap, without excitons, local fields, phonons or spin–orbit coupling", "program": "dft", "known_error": "We have no test on magnets, and in our tests on 54 other crystals with direct gaps over 1.2 eV, it missed the refractive index measured below the gap by 3% on average."}, "notes": ["The onsets share the error of HSE06's gap. We have no test on such magnets, and in our tests on 44 magnetic insulators of 3d metals HSE06 missed the measured gap by 0.7 eV on average.", "Coordinates of k are in the reciprocal axes of the conventional cell.", "The remaining notes are on the crystal's structure and ground state.", "Where the moments lie on non-metals, the gap in r²SCAN can be far narrower than a hybrid functional's.", "r²SCAN can choose the wrong magnetic order, or give one to a crystal that really has none."], "caution": "Some of these results are doubtful; see the notes after them.", "structure": {"cell": {"a": 3.718, "b": 5.562, "c": 8.33}, "sites": [["K", "1a", 0, 0, 0], ["Ca", "1c", 0, 0, 0.5], ["Cd", "2t", 0.5, 0.5, 0.2769], ["F", "2o", 0.5, 0.328, 0], ["F", "2p", 0.5, 0.2495, 0.5], ["F", "4u", 0, 0.2574, 0.2678]], "relaxed_in": "r²SCAN", "starting_structure": "a calculated one from the Alexandria database"}, "values": {"refractive_index_at_long_wavelengths": 1.52, "electronic_permittivity": 2.31, "refractive_index_at_589_nm": 1.54, "refractive_index_at_589_nm_by_polarisation": {"along a": 1.51, "along b": 1.61, "along c": 1.49}, "birefringence_at_long_wavelengths": 0.111, "birefringence_at_589_nm": 0.124, "abbe_number": null, "onset_of_direct_absorption_at_1_per_μm_eV": 2.87, "onset_above_band_gap_eV": 0.34, "onset_of_direct_absorption_at_10_per_μm_eV": 5.42, "direct_absorption_at_589_nm_per_μm": 0, "efficiency_of_an_ideal_solar_cell_0.5_μm_thick_by_direct_absorption_percent": 5.2}, "ground_state": {"method": "r²SCAN", "program": "dft", "energy_above_hull_meV_per_atom": 50, "magnetic_order": "ferromagnetic", "kind_of_order_is_decided_in_this_method": false}, "notes_on_the_results": {"notes": ["Every transition is moved up by 1.74 eV, which makes the least direct gap 2.63 eV, as in HSE06. The band gap in HSE06 is 2.53 eV, and without phonons nothing is absorbed between the two.", "The transition across r²SCAN's least direct gap, at the zone-boundary point k = (0, 0.5, 0), is weak: its Kane energy 2|p|²/m is 0.02 eV, as a mean over polarisations (0.06 along a, 0.00 along b and 0.00 along c). The first transition at that point whose mean Kane energy is 1 eV or more lies 2.77 eV higher.", "Some polarisation reaches 1 per μm at 2.64 eV, and each has done so by 3.99 eV. But they don't all reach it at once until 7.50 eV. By axis, it is first reached at 2.64 eV along a, 3.99 eV along b and 2.88 eV along c.", "Up to 10 eV, the mean ε₂, smoothed by 0.1 eV, has a peak of 1.8 at 5.7 eV.", "The mean index rises by 0.0264 from 656 to 486 nm, for an Abbe number of 20.5, which doesn't count, since the crystal absorbs at or near those wavelengths.", "Sunlight (AM1.5G) offers 5.8 mA/cm² above the band gap of 2.53 eV, of which a film 500 nm thick on a mirror, with no reflection at its front, absorbs 2.6 by direct transitions. With only the radiative loss of a perfect absorber with that gap, a film's efficiency would be 5.2%. That is as uncertain as the absorption near the edge.", "The shift exceeds the gap that it corrects, so the strength of the absorption near the edge is uncertain. Where that absorption is strong, the index is uncertain too, even at long wavelengths. In a magnet one shift for all transitions is crude, and those within an ion's own shell, which colour many such crystals, are missing.", "The remaining notes are on the crystal's structure and ground state.", "The magnetic order is undecided, since the lowest states are too close to rank with confidence.", "The gap depends on the order: in r²SCAN and on the same k-points, another state, with opposed spins and no net moment, has a gap that is 0.17 eV wider."]}, "run_times": {"this_property": ["HSE06 single point with band energies (12 atoms, 54 k-points, bands at 7 k-points, spin-polarised): 27 s on 16 vCPUs (Intel Xeon).", "r²SCAN single point with independent-particle optics (12 atoms, 240 k-points, 120-point k-mesh for the optics, 101 bands, k·p interpolation between the k-points, spin-polarised): 97 s on 4 vCPUs (Intel Xeon).", "r²SCAN single point with independent-particle optics (12 atoms, 240 k-points, 1 k-point for the optics, 22 empty bands, spin-polarised): 68 s on 4 vCPUs (Intel Xeon).", "Together these used 18 vCPU-minutes."]}}